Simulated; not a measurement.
{"formula": "FeCo4", "space_group": "I4/m", "property": "phonon-limited electrical resistivity", "method": {"name": "Harmonic phonons and their coupling to each spin's electrons by linear response in PBEsol, without spin–orbit coupling, and then the Boltzmann equation with the spins held in the ground state's order, whose result our own script scales to the converged plasma energies", "program": "dft", "known_error": "It leaves out magnons and disorder of the spins, and in our tests it gave 0.24 to 0.79 times the measured resistivities of seven magnets that are ordered at 300 K, and Fe's current a polarisation of 21%, against 77% measured in a film (arXiv:2412.20531)."}, "notes": ["Its metals are perfectly ordered here, and a real alloy of them may not be. The resistivity is the ordered model's. Scattering by disorder is left out, and can far outweigh the phonons', so the disordered alloy's may be many times higher.", "The mesh of phonons stands for a supercell 14 Å wide.", "The resistivity that is given without an axis is the inverse of the conductivity's mean over directions, any mean free path is a mean too, and each plasma energy a root mean square.", "The current is shared between the spins by Ziman's formula, as if only phonons scattered, and no collision flipped a spin.", "Magnons and disorder of the spins are left out. They add to the resistivity and mix the two spins' currents, the more so the nearer the ordering temperature is, which isn't calculated here.", "A magnet's phonons are interpolated plainly, with no correction from the mesh for the Fermi surface, which can put λ a fifth or more off.", "These numbers are for spins that are held in order, which can itself make directions differ. If the real crystal orders only below 300 K, or not at all, then at 300 K its current isn't polarised, and any disordered moments may scatter more than the phonons do.", "It's in PBEsol since we don't run r²SCAN's linear response on magnets.", "The remaining notes are on the crystal's structure and ground state.", "r²SCAN puts the magnetic metals Cr, Fe and Co too low in energy beside many of their compounds, so one that has been made can seem unstable, most of all where that element is among its competing phases.", "r²SCAN can give a metal moments that are too large, or that the real one lacks, and can choose the wrong order."], "caution": "Some of these results are doubtful; see the notes after them.", "structure": {"cell": {"a": 6.297, "c": 2.809}, "sites": [["Fe", "2a", 0, 0, 0], ["Co", "8h", 0.2009, 0.3992, 0]], "relaxed_in": "r²SCAN", "starting_structure": "a calculated one from the Alexandria database"}, "values": {"resistivity_300K_microohm_cm": 3.4, "resistivity_by_axis_300K_microohm_cm": {"a": 3.3, "c": 3.7}, "current_weighted_mean_free_path_300K_nm": 44, "currents_spin_polarisation_towards_the_majority_percent": 96, "carriers_by_spin": {"majority": {"plasma_energy_eV": 5.6, "states_at_fermi_level_per_eV_per_atom": 0.15, "electron_phonon_coupling_lambda": 0.11, "transport_electron_phonon_coupling": 0.1}, "minority": {"plasma_energy_eV": 2.6, "states_at_fermi_level_per_eV_per_atom": 0.86, "electron_phonon_coupling_lambda": 1.17, "transport_electron_phonon_coupling": 1.13}}}, "ground_state": {"method": "r²SCAN", "program": "dft", "energy_above_hull_meV_per_atom": 7, "magnetic_order": "ferromagnetic"}, "notes_on_the_results": {"notes": ["The values aren't for the structure given, but for the one to which it relaxes again in PBEsol, where its volume is 3.6% smaller. The moments within its atoms' spheres are 12% below the ground state's, and its net moment is 9.49 μB per formula unit, against the ground state's 10.52.", "Any mean free path isn't scaled to the converged plasma energies, and its convergence wasn't checked. With an eighth of the points on the mesh for the Fermi surface, the resistivity differs by up to 3%. For any spin that carries much of the current, the full mesh's density of states is within 3% of the converged one. There were 2 runs, in which the phonons' mesh, the k-points and the Fermi surface's mesh stood for supercells of the following widths. At 12, 36 and 85 Å, some phonons came out imaginary between the calculated wavevectors. The run at 14, 28 and 111 Å gave this result. Since another run had very soft or imaginary phonons, the crystal may be nearly unstable, and the result is rougher than usual."]}, "run_times": {"this_property": ["PBEsol single point, 2 runs (5 atoms, spin-polarised): 5 s (160 k-points) and 11 s (1,536 k-points) on 4 vCPUs.", "PBEsol relaxation (5 atoms, 648 k-points, spin-polarised, 6 steps): 18 s on 4 vCPUs (Intel Xeon Platinum 8259CL).", "PBEsol DFPT electron–phonon coupling with its ground state and Boltzmann resistivity, stopped early after an imaginary phonon (5 atoms, 648 k-points, 24-point q-mesh, spin-polarised): 50 min on 60 vCPUs (Intel Xeon).", "PBEsol DFPT electron–phonon coupling with its ground state and Boltzmann resistivity (5 atoms, 360 k-points, 45-point q-mesh, 23,040-point fine k- and q-mesh, spin-polarised): 97 min on 60 vCPUs (Intel Xeon).", "Together these used 147 vCPU-hours."]}}